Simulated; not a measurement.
{"formula": "Ba6Ge2ON", "space_group": "P2_1/c", "property": "electric field gradients and quadrupole couplings", "method": {"name": "r²SCAN+rVV10", "program": "dft", "known_error": "In our tests on 74 crystals, 83 quadrupole couplings of various elements lay typically 10% from the measured ones, and within 25% four times in five, though small ones can be far off."}, "notes": ["The gradients are for atoms at rest. Vzz is the tensor's principal value of largest size. A coupling is the size of eQVzz/h, for the isotope's tabulated quadrupole moment Q (Stone, IAEA, INDC(NDS)-0833, 2021). A site's number counts its element's sites in the structure's order.", "At Ba1, Ba2, Ba3, Ge and O, a coarser mesh of k-points may change the gradient by up to a quarter, or by 0.04 × 10²¹ V/m² where it is small."], "caution": "Some of these results are doubtful; see the notes after them.", "structure": {"cell": {"a": 7.566, "b": 7.61, "c": 13.128, "beta": 125.16}, "sites": [["Ba", "4e", 0.1854, 0.219, 0.465], ["Ba", "4e", 0.2488, 0.7212, 0.4658], ["Ba", "4e", 0.3183, 0.0103, 0.2517], ["Ge", "4e", 0.2433, 0.0272, 0.7499], ["O", "2a", 0, 0, 0], ["N", "2d", 0.5, 0, 0.5]], "relaxed_in": "r²SCAN+rVV10", "starting_structure": "a calculated one from the Alexandria database"}, "values": {"sites": {"Ba1": {"Vzz_1e21_V_per_m2": -21.5, "asymmetry": 0.12, "isotope": "137Ba", "quadrupole_coupling_size_MHz": 123, "highest_NQR_line_MHz": 61.5}, "Ba2": {"Vzz_1e21_V_per_m2": -21.7, "asymmetry": 0.12, "isotope": "137Ba", "quadrupole_coupling_size_MHz": 124, "highest_NQR_line_MHz": 62.0}, "Ba3": {"Vzz_1e21_V_per_m2": -21.7, "asymmetry": 0.16, "isotope": "137Ba", "quadrupole_coupling_size_MHz": 124, "highest_NQR_line_MHz": 62.2}, "Ge": {"Vzz_1e21_V_per_m2": 2.65, "asymmetry": 0.72, "isotope": "73Ge", "quadrupole_coupling_size_MHz": 12.6, "highest_NQR_line_MHz": 2.01}, "O": {"Vzz_1e21_V_per_m2": -0.25, "asymmetry": 0.37, "isotope": "17O", "quadrupole_coupling_size_MHz": 0.154, "highest_NQR_line_MHz": 0.045}, "N": {"Vzz_1e21_V_per_m2": -0.23, "asymmetry": 0.54, "Vzz_axis": "at 32° to its shortest bond (to Ba)", "isotope": "14N", "quadrupole_coupling_size_MHz": 0.114, "highest_NQR_line_MHz": 0.101}}}, "ground_state": {"method": "r²SCAN+rVV10", "program": "dft", "energy_above_hull_meV_per_atom": 25, "magnetic_order": "none"}, "notes_on_the_results": {"notes": ["At N, a coarser mesh of k-points changes the gradient by 7%.", "By Löwdin's projections, N's p orbital along the axis of Vzz holds 1.40 electrons, and the two across it 1.39 each on average. These counts move charge from anions to cations, so they compare only between sites with like neighbours, and to about 0.03 electron. In our tests an imbalance of under 0.2 electron followed the gradient poorly."]}, "run_times": {"this_property": ["r²SCAN+rVV10 single point with electric field gradients, 2 runs (20 atoms): 37 s (288 k-points) and 47 s (150 k-points) on 16 vCPUs.", "r²SCAN+rVV10 single point (20 atoms, 150 k-points): 33 s on 16 vCPUs (AMD EPYC).", "Together these used 31 vCPU-minutes."]}}